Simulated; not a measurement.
{"film": "amorphous In–Ga–Zn oxide (In:Ga:Zn = 1:4:1)", "defect": "an added H₂ molecule", "series": "H₂ molecules in amorphous In–Ga–Zn oxide (In:Ga:Zn = 1:4:1), from site to site", "method": "Plane-wave PAW DFT in our DFT code, at the one k-point (¼, ¼, ¼) and at the film's own fixed lattice. r²SCAN found the structures, with the middle of a smooth cutoff at 330 eV in the searches and then at 540 eV. HSE06, DD-PBE0 and HISS are single points at those structures, at 510 eV. DD-PBE0 has 1/ε∞ = 0.294 of exact exchange, by the film's calculated ε∞, and HISS is a double range-separated hybrid. An even number of electrons was relaxed without spin, and then tested for a lower magnetic state in r²SCAN, but in the hybrids only at saddles with a narrow gap. \"HSE06, relaxed\" is no single point, but has each structure converged again in HSE06. At each charge DFT relaxed starting structures about the site, and for a full shell that stayed there a learned potential proposed more. The lowest form at the site was taken, which needn't be the lowest in the cell. Where hops were searched, it then settled, step by step, into any lower minimum that it reaches with its electrons kept, either over less than 0.2 eV or, if that minimum is no hop away, by a way no higher than its lowest hop. Values are for the settled form unless they say otherwise. Only intact H₂ was searched, and a split pair may lie lower. Its turning is treated as a harmonic vibration, which is crude in a wide void. A formation energy has the Fermi level at the conduction edge, counts O from ½O₂ and H from ½H₂ at rest, and has Kumagai and Oba's correction for a charge's images. A level (q/q′) is the Fermi level at which those charges tie. Levels are counted from the same method's conduction edge in the perfect cell, with its atoms at rest, so a negative one is in the gap and a positive one in the band. That edge is at Γ, from a 2×2×2 mesh. Electrons that spread over more than a quarter of the atoms are the band's, and give no value. Atoms' shares and charges, lengths and harmonic wavenumbers are r²SCAN's. A free energy adds the ideal gas and three modes for each atom that comes or goes, and no other change in the film's vibrations or edges. To see whether the glass itself had relaxed, each full shell's form was undone, with any missing O put back in the best of up to 25 holes. A form one hop away wasn't, and may include such a gain. It's the end of one of the lowest few hops, and others may end lower. In, Ga and Zn count as bonded to O within 2.65, 2.35 and 2.5 Å, and to H within 2.45, 2.2 and 2.25. A bond to O is broken or made if it passes that by 0.15 Å on both sides. Coordinates are in Å from the O, the vacant site, the H or the middle of two H.", "film's_making": "The film is modelled by 8 cubic, periodic and stoichiometric cells of 174 atoms, with no surface and no hydrogen of their own. A learned potential cooled each from a melt, at 10 K/ps from 1,900 to 700 K, at no pressure. r²SCAN relaxed the cells to zero pressure, though a cube keeps a shear stress of about 1 GPa, and aged them: it put a vacancy (neutral, and +2) or a proton at each O, or a hydride beside each metal atom, relaxed, undid that and relaxed again, and kept any form that was over 0.04 eV lower with no O–O or metal–metal bond. A wider search can still find lower ones. A sputtered or ALD film isn't made so, and its structure may differ.", "known_errors": "At 34 sites r²SCAN's search was repeated with twice the effort and another seed. Of their 60 forms, 49 kept their energy within 0.05 eV. Seven came out lower, by up to 0.4 eV (about 30% of r²SCAN's gap), and four higher, by up to 0.75. Forms in five compositions were relaxed again in cells eight times as large, in r²SCAN at the lower cutoff and with no new search. Some bare vacancies then gave their electrons to the band, and fell by 0.4 to 1.5 eV (30% of r²SCAN's gap or more), so the small cell can hold forms that a film wouldn't. They were all three neutral ones whose filled level lay within 0.3 eV of the conduction edge, three of 13 from there to 0.7, and seven of nine at +1 within 0.6, but none of 13 deeper forms. With electrons kept at the defect, 39 levels moved by 0.05 eV (root mean square; 4% of that gap), and 81 formation energies by 0.06, but 20 others, in which more than five atoms move over 0.5 Å, by 0.18 (15%). At the same structures, 16 r²SCAN levels differed in VASP by 0.04 eV, and 40 formation energies by 0.07 (root mean squares; 3 and 5% of the gap). From each method's conduction edge, 29 levels lay on average 0.57 eV higher in r²SCAN than in the RPA with G₀W₀'s edge, and 0.40 higher in HSE06 (19 and 14% of G₀W₀'s gap). DD-PBE0's and HISS's differed from the RPA's by 2 and 5% of it (root mean squares), though their gaps are 17% wider.", "lab_check": "We found no measured energy of H₂ in such a film, so that is unchecked. In crystalline ZnO, r²SCAN's harmonic H–H stretch was 1.4% under the one that measured lines imply.", "cell": {"atoms": "In12 Ga48 Zn12 O102", "side_Å": 12.87, "film's_density_g/cm³": 5.53}, "site": "cell 4, site 124, an O that was chosen beside its cell's widest void", "cell's_gap_eV": {"r²SCAN": 1.89, "HSE06": 3.02, "DD-PBE0": 4.16, "HISS": 3.99, "HSE06, relaxed": 3.07}, "charges": [{"charge": "0", "starting_structures": "33", "hydrogen_is": "H₂", "hydrogen": [{"nearest_O_Å": 2.337, "other_H_Å": 0.751, "Bader_charge_e": -0.11}, {"nearest_O_Å": 2.035, "other_H_Å": 0.751, "Bader_charge_e": 0.09}], "from_the_chosen_site_Å": 3.01, "film's_change": {"furthest_move": "O by 0.15 Å"}, "atoms_within_3.5_Å_xyz": "H -0.35 -0.07 0.11; H 0.35 0.07 -0.11; O 1.90 -0.04 -1.43; Zn -1.27 0.28 -2.24; O -2.59 0.49 -0.25; O 0.98 -0.09 2.55; Ga -0.86 0.15 2.62; O -1.59 -1.36 1.94; Ga -2.08 2.10 0.51; O -0.95 -1.58 -2.39; O -0.54 3.03 0.00; O 2.22 -2.12 0.79; O 0.16 1.56 -2.77; Zn -2.91 -1.35 0.51; O -1.54 1.82 2.28; In 1.14 -1.67 -2.73", "H's_wavenumbers_cm⁻¹": [4219, 656, 494, 458, 379, 219], "formation_energy_eV": {"r²SCAN": 0.15, "HSE06": 0.24, "DD-PBE0": 0.22, "HISS": 0.17, "HSE06, relaxed": 0.25}, "to_add_for_a_free_energy_eV": {"for its H, against 0.05 bar of H₂": {"100 °C": 0.6, "250 °C": 0.8, "400 °C": 1.01}}}], "note_on_the_runs": "A run of rough relaxations has up to four, with the time of all and the steps of the longest.", "run_times": ["rough r²SCAN relaxations of a search, in our DFT code, 10 runs (174 to 176 atoms): 104 to 1,006 s each on 4 vCPUs (AMD EPYC, Intel Xeon).", "relaxations with a learned potential, and not DFT (176 atoms): 5 s on one shared H100.", "r²SCAN relaxation and single point, in our DFT code (176 atoms): 183 s on 8 vCPUs (AMD EPYC).", "single points in HSE06, DD-PBE0, HISS, with the search for lower states, in our DFT code (176 atoms): 707 s on 16 vCPUs (AMD EPYC 9R45).", "HSE06 relaxation and single point, in our DFT code (176 atoms): 631 s on 16 vCPUs (Intel Xeon 6975P-C).", "r²SCAN force constants by finite differences, in our DFT code (176 atoms): 609 s on 8 vCPUs (AMD EPYC).", "the molecule H₂ in each method, in our DFT code (2 atoms): 68 s on one H200.", "rough r²SCAN relaxations of a search, in our DFT code (174 atoms): 8 s on one H200.", "r²SCAN relaxation and single point, in our DFT code (174 atoms): 13 s on one H200.", "single points in HSE06, DD-PBE0, HISS, with the search for lower states, in our DFT code (174 atoms): 36 s on one H200.", "HSE06 relaxation and single point, in our DFT code (174 atoms): 19 s on one H200.", "single points in r²SCAN, HSE06, DD-PBE0, HISS, with the search for lower states, in our DFT code (174 atoms): 114 s on one H200.", "single points in HSE06, with the search for lower states, in our DFT code (174 atoms): 37 s on one H200."]}